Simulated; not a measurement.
{"defect": "a vacancy of O", "place": "5.8 Å from the electrode's outer plane at interface 1, in the amorphous SiO₂", "stack": "amorphous SiO₂ between Pt(111) electrodes", "series": ["A vacancy of O, in a stack of amorphous SiO₂ between Pt(111) electrodes, by its depth"], "model": "The clean cell has 189 atoms and an area of 101 Å², with sides of 10.0 and 10.0 Å. It repeats the electrode and the oxide with no vacuum, so it's a shorted capacitor with two interfaces, whose outer planes of metal are 21.1 Å apart. The electrode is 5 atomic planes of fcc Pt(111). It has r²SCAN's lattice. The oxide has its exact formula, with no further oxygen for the electrode. The learned potential PET-MAD melted the oxide and cooled it over 19 ps to its bulk's density, with springs that kept the electrode whole, the silica fully bonded and the layers from mixing. r²SCAN took the lowest of 2 such stacks, tried 28 local disturbances on it (none of the last round lowered it by over 0.06 eV), and relaxed its atoms and period. It is one model, and a real interface has many structures. A barrier comes from a straight line through the oxide's inner potentials, extended towards the metal, though in a glass they can bend. ", "method": "Plane-wave PAW DFT in our DFT code, with waves that fade out about a cutoff of 510 eV and end at 561, a shifted 2×2×1 k-mesh and 0.2 eV of Gaussian smearing, extrapolated to none. The meta-GGA r²SCAN and the screened hybrid HSE06 each relaxed all the atoms, and the meta-GGA LAK is a single point on r²SCAN's structures. Each functional's last run had a search for lower electronic states, and a free spin unless a note says otherwise. A hybrid gives the oxide the widest gap of these, and is the least suited to the metal. The learned potential PET-MAD relaxed 15 starts at this site. r²SCAN relaxed 4 of the resulting forms and the unrelaxed site, and then the lowest with its ions moved as for a higher and a lower charge. HSE06 began from r²SCAN's lowest, from any near rival of another charge, from the unrelaxed site, and with those moves if a level lay near the Fermi level. Before r²SCAN's lowest form was chosen, another learned potential relaxed 64 distortions of the best so far, which gave no new form to try. The lattice is the clean stack's. Every formation energy includes r²SCAN's step to a 4×4×1 mesh, which is −0.03 eV. The oxide's band edges are its bulk's in the same functional, lined up by the potential at its inner atoms. A glass's lie in the tails of its bands. The cell is neutral, so any charge on the defect comes from the electrodes, whose Fermi level sets it. Every value is for this cell's 9.9 × 10¹³ defects per cm², with no correction to a lone defect. Inside the oxide that density favours smaller charges, lowers a positive defect's levels and raises a negative one's. No value has vibrations or temperature.", "known_errors": "Against 10 measured barriers for electrons, in stacks with stoichiometric interfaces, HSE06 was 1.34 eV off on average (42% of their size), mostly too low. That failed our check, as it did no better between like cases than predicting no change. Against 8 measured barriers for electrons, in stacks with oxidised interfaces, HSE06 was 0.80 eV off on average (25% of their size), mostly too low. That failed our check, as it did no better between like cases than predicting no change. A defect's shift of the barrier had the measured sign in 9 of 9 cases in HSE06, as a median over sites, though 7 of those medians were under 0.1 eV. No formation energy or size of a shift was checked. Where this model's barriers differ from a real gate's, a defect inside the oxide can take another charge there, and its energy differs by about its charge times that. In r²SCAN, doubling the cell's area (at one k-point) lowered the formation energies of charged defects inside the oxide by 0.07 to 0.21 eV in HfO₂ (four cases, averaging 3.5% of their mean size) and by 0.4 to 0.5 eV in SiO₂ (three, 23%). It moved two in amorphous Al₂O₃ by −0.1 and +0.7 eV, the second of which had rebuilt the small cell's glass, and two at an interface by up to 0.06 eV. A harder search, from other random starts, agreed within 0.02 eV in 22 of 23 sampled cases, and lowered one O vacancy in a glass by 1.4 eV (23%). Both used only PET-MAD. Further starts from another learned potential lowered 5 of 50 cases by over 0.1 eV, by a median of 0.4 eV (19%) and up to 4.8, and the method says whether this case had those. No search annealed, so a lower form can still be missed, above all in a glass.", "notes": ["In r²SCAN the bonding also changed over 5 Å from the defect (Pt2–O132 and Pt5–O186), which is particular to this model, and the bands' shifts include that dipole.", "With a free spin HSE06 makes a false magnet of this electrode (0.54 μB on its average atom), so its values here have no spin.", "With a free spin LAK makes a false magnet of this electrode (0.50 μB on its average atom), so its values here have no spin."], "conventions": "A formation energy exchanges atoms with O₂ molecules. Edges and peaks count from the Fermi level, and the near atoms' places from the defect, with z rising through the oxide from interface 1 to 2. The barrier runs from the Fermi level to the oxide's conduction edge, and HSE06's is for its own relaxed stack. The bands' shift fades towards a far electrode because the two are shorted. A peak is one in the density of Kohn–Sham states on the oxide's atoms near the defect, between −5 and +2.8 eV, and isn't a charge transition level. An orbital of both spins that lay wholly on those atoms would count as two states. The defect's charge state counts from the clean site, and is inferred from the count of electrons, the spin and the electrode's gain of Bader electrons, where those agree. Other charge states are given if they were found within 0.7 eV in r²SCAN, or 0.35 in HSE06. The electrode's gain is a tenth to four fifths of the charge, since the oxide's polarisation offsets part of it, and its outer layer can take part. The energy of moving this site's O atom elsewhere is the vacancy's formation energy plus that of the O in its new place, in a separate cell with r²SCAN's structure, so the two don't interact. A negative scavenging energy means that the electrode's interior would take it. An O that is added at the interface often takes another's site and pushes that one along it or into the oxide, so its energy depends on this model's structure.", "the_site_in_the_clean_stack_in_r²SCAN": [{"atom": "O97", "bonds_angstrom": ["Si 1.61", "Si 1.62"], "bader_charge": -1.68}], "formation_energy_eV": {"HSE06": 5.44, "LAK": 5.23, "r²SCAN": 5.39}, "inferred_charge_state": {"HSE06": "0", "LAK": "0", "r²SCAN": "0"}, "scavenging_energies_eV": {"between the electrode's inner atoms": {"HSE06": 6.12, "LAK": 5.77, "r²SCAN": 6.15}}, "moving_its_O_to_the_nearer_interface_eV": {"HSE06": 4.03, "LAK": 3.64, "r²SCAN": 3.7}, "electron_barrier_of_the_clean_interface_eV": {"HSE06": 3.86, "LAK": 3.2, "r²SCAN": 3.5}, "agreement_of_the_functionals": {"formation_energy": "the same sign in all, with a spread of 0.21 eV, or 4% of its mean size"}, "relaxed_structure": {"HSE06": {"bonds_angstrom": {"Si150": {"O163": 1.64, "O80": 1.64, "O148": 1.65, "Si129": 2.46}, "Si129": {"O126": 1.63, "O119": 1.64, "O175": 1.66, "Si150": 2.46}}, "distances_across_the_vacancy_angstrom": {"Si150–Si129": {"now": 2.46, "clean": 2.98}}, "new_bonds_between_host_atoms_angstrom": {"Si129–Si150": 2.46}, "largest_move_of_a_host_atom_angstrom": {"within 5 Å": 0.38, "beyond": 0.18}, "near_atoms_angstrom": {"Si150": [0.43, 1.21, 0.28], "Si129": [0.79, -1.06, -0.58], "O80": [-1.01, 1.86, 0.75], "O126": [-0.13, -1.27, -1.91], "O163": [1.48, 1.14, 1.54], "O175": [0.81, -2.5, 0.26], "O148": [0.99, 2.32, -0.79], "O119": [2.38, -0.82, -0.89], "O187": [-2.93, -1.27, 0.6], "O91": [-1.56, -0.92, 2.75], "Si109": [-1.36, -1.97, -2.71], "Si118": [-2.12, 3.0, 0.58], "O165": [-2.76, -1.67, -1.96], "Si93": [3.65, 0.17, -1.01], "Si185": [3.03, 1.6, 1.65], "O112": [3.64, 1.32, 0.16], "O131": [-0.43, 1.27, 3.7]}}, "r²SCAN": {"bonds_angstrom": {"Si150": {"O163": 1.64, "O80": 1.64, "O148": 1.65, "Si129": 2.43}, "Si129": {"O126": 1.62, "O119": 1.64, "O175": 1.66, "Si150": 2.43}}, "distances_across_the_vacancy_angstrom": {"Si150–Si129": {"now": 2.43, "clean": 2.97}}, "new_bonds_between_host_atoms_angstrom": {"Pt2–O132": 2.16, "Si129–Si150": 2.43}, "broken_bonds_angstrom": {"Pt5–O186": 2.99, "Pt69–O137": 2.86}, "largest_move_of_a_host_atom_angstrom": {"within 5 Å": 0.46, "beyond": 0.69}}}, "other_minima_without_the_electronic_search": {"HSE06": [{"eV_higher": 0.09}], "r²SCAN": [{"eV_higher": 0.17}]}, "electrons": {"HSE06": {"oxide_edges_nearest_the_defect_in_the_clean_stack_eV": {"valence": -3.61, "conduction": 3.86}, "those_edges_as_the_layer_of_defects_shifts_them_eV": {"valence": -3.58, "conduction": 3.89}, "peaks_that_it_adds_in_that_gap": [{"eV": -2.64, "state": "filled", "states_on_the_near_atoms": 1.8, "mostly_on": ["Si150", "Si129", "O163", "O119"]}], "bader_electrons_gained_by_the_electrode": 0.0, "bader_charges": {"Si150": 2.49, "Si129": 2.57}, "their_changes_from_the_clean_stack": {"Si150": -0.86, "Si129": -0.77}, "shift_of_the_oxide's_bands_eV_by_distance_from_that_interface": {"4 Å": 0.03, "8 Å": -0.01, "11 Å": 0.0, "14 Å": 0.0, "17 Å": 0.01}}, "LAK": {"oxide_edges_nearest_the_defect_in_the_clean_stack_eV": {"valence": -2.98, "conduction": 3.24}, "those_edges_as_the_layer_of_defects_shifts_them_eV": {"valence": -2.88, "conduction": 3.34}, "peaks_that_it_adds_in_that_gap": [{"eV": -2.2, "state": "filled", "states_on_the_near_atoms": 1.8, "mostly_on": ["Si150", "Si129", "O163", "O119"]}], "bader_electrons_gained_by_the_electrode": -0.04, "bader_charges": {"Si150": 2.5, "Si129": 2.61}, "their_changes_from_the_clean_stack": {"Si150": -0.89, "Si129": -0.78}, "shift_of_the_oxide's_bands_eV_by_distance_from_that_interface": {"5 Å": 0.11, "8 Å": -0.01, "11 Å": 0.0, "14 Å": -0.01, "17 Å": -0.06}}, "r²SCAN": {"oxide_edges_nearest_the_defect_in_the_clean_stack_eV": {"valence": -2.82, "conduction": 3.54}, "those_edges_as_the_layer_of_defects_shifts_them_eV": {"valence": -2.72, "conduction": 3.64}, "peaks_that_it_adds_in_that_gap": [{"eV": -2.01, "state": "filled", "states_on_the_near_atoms": 1.8, "mostly_on": ["Si150", "Si129", "O163", "O119"]}], "bader_electrons_gained_by_the_electrode": -0.04, "bader_charges": {"Si150": 2.49, "Si129": 2.58}, "their_changes_from_the_clean_stack": {"Si150": -0.88, "Si129": -0.78}, "spin_on_the_near_atoms_muB": 0.0, "shift_of_the_oxide's_bands_eV_by_distance_from_that_interface": {"5 Å": 0.11, "8 Å": -0.01, "11 Å": 0.0, "14 Å": -0.01, "17 Å": -0.05}}}, "in_a_second_code": {"about": "r²SCAN single points in VASP at 600 eV, on the same structures and 2×2×1 mesh, with and without spin, and with its own molecules' energies and our DFT code's step to the denser mesh.", "formation_energy_eV": 5.39}, "run_times": ["search of the defect's forms with the learned potential PET-MAD, 3 runs (188 to 190 atoms): 169 to 265 s each on 16 vCPUs (AMD EPYC, Intel Xeon).", "relaxation with r²SCAN in our DFT code, 23 runs (188 to 190 atoms): 81 to 2,219 s each on 16 vCPUs (AMD EPYC, AMD EPYC 9755, Intel Xeon, Intel Xeon 6975P-C).", "single point with r²SCAN in our DFT code, 4 runs (188 to 190 atoms): 661 to 2,047 s each on 16 vCPUs (AMD EPYC, AMD EPYC 9755, AMD EPYC 9R45).", "relaxations with a learned potential, and not DFT, 3 runs (188 to 190 atoms): 5 to 11 s each on one shared H100.", "single point with r²SCAN in our DFT code, 3 runs (188 to 190 atoms): 101 to 266 s each on 32 vCPUs (AMD EPYC, Intel Xeon).", "single point with HSE06 in our DFT code, 3 runs (189 to 190 atoms): 49 to 254 s each on one H200.", "relaxation with HSE06 in our DFT code (189 atoms): 1,045 s on 32 vCPUs (Intel Xeon).", "single point with HSE06 in our DFT code, 3 runs (188 to 190 atoms): 49 to 51 s each on one H100.", "relaxation with HSE06 in our DFT code, 2 runs (188 atoms): 24 to 26 s each on one H100.", "single point with LAK in our DFT code, 4 runs (188 to 190 atoms): 237 to 2,340 s each on 16 vCPUs (AMD EPYC, AMD EPYC 9755).", "survey of an interstitial's places with the learned potential PET-MAD, 2 runs (190 atoms): 55 to 112 s each on 16 vCPUs (AMD EPYC, Intel Xeon).", "single point with PBEsol in our DFT code, 2 runs (189 to 190 atoms): 402 to 429 s each on 16 vCPUs (AMD EPYC).", "single point with r²SCAN in our DFT code (190 atoms): 12 s on one H100.", "single point with LAK in our DFT code (190 atoms): 20 s on one H100.", "single point with PBEsol in our DFT code (190 atoms): 22 s on one H100.", "relaxation with r²SCAN in our DFT code (189 atoms): 16 s on one H100."]}